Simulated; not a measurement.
{"formula": "YbBiGeO5", "space_group": "Pbca", "property": "effective masses", "method": {"name": "r²SCAN without spin–orbit coupling or phonons, as the bare bands' conductivity masses, averaged over each edge's carriers at 300 K", "program": "The DFT code and BoltzTraP2 26.3.1"}, "notes": ["A carrier's mass is the harmonic mean over directions.", "The distance to the next band is the least at one k-point, among the states within 0.1 eV of the edge.", "Spin–orbit coupling on its heavy atoms can change the masses markedly.", "The moments are held in their order, which a real crystal may have lost at 300 K. Another order, even of nearly the same energy, can halve or double a heavy mass.", "Values are capped at 50 mₑ. A heavier mass is only rough, and the interpolation's noise can make it far too light.", "Coordinates of k are in the reciprocal axes of the conventional cell.", "The remaining notes are on the crystal's structure and ground state.", "r²SCAN binds trivalent Yb too weakly, by about 0.6 eV for each Yb atom beyond its usual error, and divalent YbCl₂ by 0.4, in our tests against measurement. It also puts Yb's filled 4f levels too high, which narrows the gap of a compound of divalent Yb or closes it.", "Beside the open 4f shell of trivalent Ce, Eu or Yb, the gap in r²SCAN usually opens at the 4f levels, and was 4 to 8 times too narrow in our tests on five oxides.", "With spin–orbit coupling a gap in r²SCAN is usually too narrow, so it needn't be nearer the real one than the gap without.", "r²SCAN can choose the wrong magnetic order, or give one to a crystal that really has none."], "caution": "Some of these results are doubtful; see the notes after them.", "values": {"electron_mass_mₑ": "over 50", "electron_masses_by_direction_mₑ": {"along a": 37, "along c": "over 50", "along b": "over 50"}, "electron_density_of_states_mass_mₑ": 31, "effective_density_of_conduction_states_at_300_K_per_cm3": 4.3e+21, "conduction_bottom_at": "zone-boundary point k = (0.5, 0.5, 0)", "distance_to_the_next_conduction_band_of_its_spin_eV": 0.0, "hole_mass_mₑ": 33, "hole_masses_by_direction_mₑ": {"along a": 12, "along c": "over 50", "along b": "over 50"}, "hole_density_of_states_mass_mₑ": 14, "effective_density_of_valence_states_at_300_K_per_cm3": 1.4e+21, "valence_top_at": "Γ", "distance_to_the_next_valence_band_of_its_spin_eV": 0.0}, "structure": {"cell": {"a": 5.304, "b": 15.237, "c": 10.925}, "sites": [["Yb", "8c", 0.0101, 0.0529, 0.1409], ["Bi", "8c", 0.0418, 0.7368, 0.1456], ["Ge", "8c", 0.0049, 0.0956, 0.5978], ["O", "8c", 0.0621, 0.1984, 0.669], ["O", "8c", 0.15, 0.5219, 0.8065], ["O", "8c", 0.1922, 0.6245, 0.0264], ["O", "8c", 0.2008, 0.5605, 0.5415], ["O", "8c", 0.2478, 0.6507, 0.2658]], "relaxed_in": "r²SCAN", "starting_structure": "a measured one from the Crystallography Open Database"}, "ground_state": {"method": "r²SCAN", "program": "dft", "energy_above_hull_meV_per_atom": 0, "magnetic_order": "antiferromagnetic"}, "notes_on_the_results": {"notes": ["Electrons, whose edge lies at the zone-boundary point k = (0.5, 0.5, 0): 37.0 mₑ along a, 470 along c and 5200 along b, with a harmonic mean of 100. Their density-of-states mass, with all bands and valleys, is 30.8 mₑ. Two bands of one spin meet at the edge, to within 5 meV.", "Holes, whose edge lies at Γ: 12.5 mₑ along a, 100 along c and 420 along b, with a harmonic mean of 32.6. Their density-of-states mass, with all bands and valleys, is 14.4 mₑ. At the edge's own wavevector, the next band of its spin lies 0.02 eV lower. Among the states within 0.1 eV of the edge, that vertical distance falls to zero.", "HSE06 puts the conduction bottom near k = (0.33, 0, 0), so the electrons' masses may differ from these.", "HSE06 puts the valence top near k = (0.33, 0, 0), so the holes' masses may differ from these.", "The gap of these bands, 1.02 eV, is well under HSE06's, 4.41, so their edges may be other states than the real ones, or have other shapes.", "The remaining notes are on the crystal's structure and ground state.", "The ground state's band edges weren't searched for again with spin–orbit coupling, so its gap with that may be too wide."], "on_the_method": {"known_error": "We have no test on magnets or on bands as narrow as its electrons' and holes', whose masses depend strongly on the functional, and whose real carriers often hop as small polarons."}}, "run_times": {"this_property": ["r²SCAN single point with band energies, 9 runs (64 atoms, 48 k-points, spin-polarised): from 1.7 min (bands at 18 k-points) to 28 min (bands at 108 k-points) on 16 vCPUs, summing to 67 min.", "BoltzTraP2, band interpolation and Boltzmann transport (64 atoms, 48 bands, 44 irreducible k-points): 6 s on 4 vCPUs (AMD EPYC).", "Together these used 18 vCPU-hours."]}}